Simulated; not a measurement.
{"formula": "Sr2DyRuO6", "space_group": "P2_1/c", "property": "shifts of the vibrations at Γ with pressure", "method": {"name": "harmonic modes at Γ, from force constants by displacements in r²SCAN, in cells with 2% less and more volume, with the shape and atoms relaxed, in the same magnetic order", "program": "Our DFT code, with our own scripts for the modes and their slopes", "known_error": "We haven't tested a magnet's slopes against measurement, but in 14 insulators without moments, half of 62 measured slopes, all under 10 cm⁻¹ per GPa, were met within 0.4."}, "notes": ["A Grüneisen parameter is −d ln ν/d ln V, and a slope is that times the frequency over the bulk modulus, both at zero pressure and 0 K.", "In our tests, two codes' Grüneisen parameters differed by up to 0.15 for lines above 170 cm⁻¹, and mostly by up to 0.4 for those from 90 to 150, and none under 90 was compared. For a line near 90 cm⁻¹ that pressure softens fast, they were −5.9 and −4.4.", "Polar modes are taken at their transverse frequencies.", "The cell's angles change too, so the axes' changes needn't add up to the volume's.", "Our tests of these vibrations against measurement had no crystal with a partly filled 4f shell in the core.", "The remaining notes are on the crystal's structure and ground state.", "Dy is calculated as trivalent, with its 4f electrons held in the core, so their moment and levels are left out. Its PAW file is pslibrary's, regenerated with an added f projector that was set by agreement with VASP.", "r²SCAN can choose the wrong magnetic order, or give one to a crystal that really has none."], "caution": "The crystal's structure or ground state is in some doubt; see the notes after the results.", "structure": {"cell": {"a": 5.767, "b": 5.808, "c": 9.972, "beta": 124.99}, "sites": [["Sr", "4e", 0.2583, 0.0336, 0.7508], ["Dy", "2a", 0, 0, 0], ["Ru", "2d", 0.5, 0, 0.5], ["O", "4e", 0.1945, 0.0174, 0.2667], ["O", "4e", 0.2693, 0.6998, 0.0375], ["O", "4e", 0.3423, 0.2301, 0.0392]], "relaxed_in": "r²SCAN", "starting_structure": "a calculated one from the Materials Project"}, "values": {"highest_mode_slope_cm-1_per_GPa": 6.2, "highest_mode_gruneisen_parameter": 1.24, "least_gruneisen_parameter_of_modes_from_50_cm-1": 0.51, "modes": [{"frequency_cm-1": 83, "symmetry": "Au", "allowed_in": "infrared", "gruneisen_parameter": 1.7, "slope_cm-1_per_GPa": 0.9, "kinetic_energy_and_motion": "Sr 44%, Dy 37%"}, {"frequency_cm-1": 88, "symmetry": "Bu", "allowed_in": "infrared", "gruneisen_parameter": 2.2, "slope_cm-1_per_GPa": 1.3, "kinetic_energy_and_motion": "Dy 49%, Sr 39%"}, {"frequency_cm-1": 95, "symmetry": "Ag", "allowed_in": "Raman", "gruneisen_parameter": 2.2, "slope_cm-1_per_GPa": 1.4, "kinetic_energy_and_motion": "Sr 82%, O 18%"}, {"frequency_cm-1": 101, "symmetry": "Au", "allowed_in": "infrared", "gruneisen_parameter": 2.2, "slope_cm-1_per_GPa": 1.5, "kinetic_energy_and_motion": "Sr 79%, Dy 16%"}, {"frequency_cm-1": 109, "symmetry": "Bg", "allowed_in": "Raman", "gruneisen_parameter": 2.0, "slope_cm-1_per_GPa": 1.4, "kinetic_energy_and_motion": "Sr 94%"}, {"frequency_cm-1": 110, "symmetry": "Ag", "allowed_in": "Raman", "gruneisen_parameter": 2.5, "slope_cm-1_per_GPa": 1.8, "kinetic_energy_and_motion": "Sr 53%, O 47%"}, {"frequency_cm-1": 117, "symmetry": "Bu", "allowed_in": "infrared", "gruneisen_parameter": 1.0, "slope_cm-1_per_GPa": 0.8, "kinetic_energy_and_motion": "Sr 43%, Ru 30%, O 17%"}, {"frequency_cm-1": 121, "symmetry": "Au", "allowed_in": "infrared", "gruneisen_parameter": 1.5, "slope_cm-1_per_GPa": 1.2, "kinetic_energy_and_motion": "Sr 48%, Ru 24%, Dy 16%"}, {"frequency_cm-1": 122, "symmetry": "Au", "allowed_in": "infrared", "gruneisen_parameter": 0.7, "slope_cm-1_per_GPa": 0.5, "kinetic_energy_and_motion": "Dy 71%, Ru 18%"}, {"frequency_cm-1": 128, "symmetry": "Ag", "allowed_in": "Raman", "gruneisen_parameter": 2.8, "slope_cm-1_per_GPa": 2.3, "kinetic_energy_and_motion": "Sr 96%"}, {"frequency_cm-1": 131, "symmetry": "Bu", "allowed_in": "infrared", "gruneisen_parameter": 2.9, "slope_cm-1_per_GPa": 2.5, "kinetic_energy_and_motion": "Sr 62%, Dy 20%"}, {"frequency_cm-1": 136, "symmetry": "Bg", "allowed_in": "Raman", "gruneisen_parameter": 2.1, "slope_cm-1_per_GPa": 1.9, "kinetic_energy_and_motion": "Sr 73%, O 27%"}, {"frequency_cm-1": 140, "symmetry": "Bg", "allowed_in": "Raman", "gruneisen_parameter": 1.4, "slope_cm-1_per_GPa": 1.3, "kinetic_energy_and_motion": "O 77%, Sr 23%; turns RuO₆ groups"}, {"frequency_cm-1": 142, "symmetry": "Au", "allowed_in": "infrared", "gruneisen_parameter": 2.4, "slope_cm-1_per_GPa": 2.2, "kinetic_energy_and_motion": "Sr 62%, Dy 19%"}, {"frequency_cm-1": 144, "symmetry": "Bu", "allowed_in": "infrared", "gruneisen_parameter": 2.4, "slope_cm-1_per_GPa": 2.2, "kinetic_energy_and_motion": "Sr 62%, Dy 21%"}, {"frequency_cm-1": 146, "symmetry": "Bg", "allowed_in": "Raman", "gruneisen_parameter": 2.1, "slope_cm-1_per_GPa": 2.0, "kinetic_energy_and_motion": "O 69%, Sr 31%; turns RuO₆ groups"}, {"frequency_cm-1": 153, "symmetry": "Bg", "allowed_in": "Raman", "gruneisen_parameter": 2.0, "slope_cm-1_per_GPa": 2.0, "kinetic_energy_and_motion": "Sr 68%, O 32%"}, {"frequency_cm-1": 166, "symmetry": "Ag", "allowed_in": "Raman", "gruneisen_parameter": 2.3, "slope_cm-1_per_GPa": 2.6, "kinetic_energy_and_motion": "Sr 60%, O 40%"}, {"frequency_cm-1": 185, "symmetry": "Au", "allowed_in": "infrared", "gruneisen_parameter": 1.44, "slope_cm-1_per_GPa": 1.7, "kinetic_energy_and_motion": "O 37%, Dy 37%, Ru 25%"}, {"frequency_cm-1": 191, "symmetry": "Bu", "allowed_in": "infrared", "gruneisen_parameter": 1.74, "slope_cm-1_per_GPa": 2.2, "kinetic_energy_and_motion": "Dy 51%, O 34%"}, {"frequency_cm-1": 196, "symmetry": "Bu", "allowed_in": "infrared", "gruneisen_parameter": 1.79, "slope_cm-1_per_GPa": 2.3, "kinetic_energy_and_motion": "Dy 49%, O 34%"}, {"frequency_cm-1": 202, "symmetry": "Bu", "allowed_in": "infrared", "gruneisen_parameter": 2.4, "slope_cm-1_per_GPa": 3.2, "kinetic_energy_and_motion": "O 36%, Dy 28%, Ru 23%"}, {"frequency_cm-1": 203, "symmetry": "Au", "allowed_in": "infrared", "gruneisen_parameter": 2.01, "slope_cm-1_per_GPa": 2.7, "kinetic_energy_and_motion": "Dy 34%, O 33%, Ru 32%; shifts RuO₆ groups"}, {"frequency_cm-1": 210, "symmetry": "Au", "allowed_in": "infrared", "gruneisen_parameter": 2.06, "slope_cm-1_per_GPa": 2.8, "kinetic_energy_and_motion": "O 39%, Dy 28%, Ru 17%"}, {"frequency_cm-1": 217, "symmetry": "Ag", "allowed_in": "Raman", "gruneisen_parameter": 0.83, "slope_cm-1_per_GPa": 1.2, "kinetic_energy_and_motion": "O 96%; turns RuO₆ groups"}, {"frequency_cm-1": 241, "symmetry": "Ag", "allowed_in": "Raman", "gruneisen_parameter": 2.49, "slope_cm-1_per_GPa": 3.9, "kinetic_energy_and_motion": "O 96%; turns RuO₆ groups"}, {"frequency_cm-1": 262, "symmetry": "Bg", "allowed_in": "Raman", "gruneisen_parameter": 1.98, "slope_cm-1_per_GPa": 3.4, "kinetic_energy_and_motion": "O 91%; turns RuO₆ groups"}, {"frequency_cm-1": 265, "symmetry": "Au", "allowed_in": "infrared", "gruneisen_parameter": 0.83, "slope_cm-1_per_GPa": 1.4, "kinetic_energy_and_motion": "O 93%; bends RuO₆ groups"}, {"frequency_cm-1": 266, "symmetry": "Au", "allowed_in": "infrared", "gruneisen_parameter": 0.85, "slope_cm-1_per_GPa": 1.5, "kinetic_energy_and_motion": "O 87%; bends RuO₆ groups"}, {"frequency_cm-1": 276, "symmetry": "Bu", "allowed_in": "infrared", "gruneisen_parameter": 0.95, "slope_cm-1_per_GPa": 1.7, "kinetic_energy_and_motion": "O 92%; bends RuO₆ groups"}, {"frequency_cm-1": 286, "symmetry": "Bu", "allowed_in": "infrared", "gruneisen_parameter": 0.72, "slope_cm-1_per_GPa": 1.4, "kinetic_energy_and_motion": "O 89%; bends RuO₆ groups"}, {"frequency_cm-1": 306, "symmetry": "Au", "allowed_in": "infrared", "gruneisen_parameter": 1.73, "slope_cm-1_per_GPa": 3.5, "kinetic_energy_and_motion": "O 91%; bends RuO₆ groups"}, {"frequency_cm-1": 327, "symmetry": "Ag", "allowed_in": "Raman", "gruneisen_parameter": 0.64, "slope_cm-1_per_GPa": 1.4, "kinetic_energy_and_motion": "O 99%; bends RuO₆ groups"}, {"frequency_cm-1": 331, "symmetry": "Bu", "allowed_in": "infrared", "gruneisen_parameter": 1.57, "slope_cm-1_per_GPa": 3.4, "kinetic_energy_and_motion": "O 89%; bends RuO₆ groups"}, {"frequency_cm-1": 348, "symmetry": "Au", "allowed_in": "infrared", "gruneisen_parameter": 0.59, "slope_cm-1_per_GPa": 1.4, "kinetic_energy_and_motion": "Ru 52%, O 45%; bends RuO₆ groups"}, {"frequency_cm-1": 353, "symmetry": "Bg", "allowed_in": "Raman", "gruneisen_parameter": 1.14, "slope_cm-1_per_GPa": 2.6, "kinetic_energy_and_motion": "O 98%; bends RuO₆ groups"}, {"frequency_cm-1": 359, "symmetry": "Bu", "allowed_in": "infrared", "gruneisen_parameter": 0.79, "slope_cm-1_per_GPa": 1.9, "kinetic_energy_and_motion": "O 51%, Ru 46%; bends RuO₆ groups"}, {"frequency_cm-1": 365, "symmetry": "Bu", "allowed_in": "infrared", "gruneisen_parameter": 1.01, "slope_cm-1_per_GPa": 2.4, "kinetic_energy_and_motion": "O 55%, Ru 42%; bends RuO₆ groups"}, {"frequency_cm-1": 381, "symmetry": "Bu", "allowed_in": "infrared", "gruneisen_parameter": 0.51, "slope_cm-1_per_GPa": 1.3, "kinetic_energy_and_motion": "O 66%, Ru 29%; bends RuO₆ groups"}, {"frequency_cm-1": 384, "symmetry": "Bg", "allowed_in": "Raman", "gruneisen_parameter": 0.64, "slope_cm-1_per_GPa": 1.6, "kinetic_energy_and_motion": "O 99%; bends RuO₆ groups"}, {"frequency_cm-1": 393, "symmetry": "Au", "allowed_in": "infrared", "gruneisen_parameter": 0.78, "slope_cm-1_per_GPa": 2.0, "kinetic_energy_and_motion": "O 68%, Ru 28%; bends RuO₆ groups"}, {"frequency_cm-1": 393, "symmetry": "Ag", "allowed_in": "Raman", "gruneisen_parameter": 0.91, "slope_cm-1_per_GPa": 2.3, "kinetic_energy_and_motion": "O 100%; bends RuO₆ groups"}, {"frequency_cm-1": 399, "symmetry": "Ag", "allowed_in": "Raman", "gruneisen_parameter": 0.92, "slope_cm-1_per_GPa": 2.4, "kinetic_energy_and_motion": "O 100%; bends RuO₆ groups"}, {"frequency_cm-1": 425, "symmetry": "Bg", "allowed_in": "Raman", "gruneisen_parameter": 0.95, "slope_cm-1_per_GPa": 2.6, "kinetic_energy_and_motion": "O 100%; bends RuO₆ groups"}, {"frequency_cm-1": 429, "symmetry": "Au", "allowed_in": "infrared", "gruneisen_parameter": 1.08, "slope_cm-1_per_GPa": 3.0, "kinetic_energy_and_motion": "O 84%; bends RuO₆ groups"}, {"frequency_cm-1": 519, "symmetry": "Bu", "allowed_in": "infrared", "gruneisen_parameter": 2.01, "slope_cm-1_per_GPa": 6.8, "kinetic_energy_and_motion": "O 91%; stretches Ru–O antisymmetrically"}, {"frequency_cm-1": 524, "symmetry": "Au", "allowed_in": "infrared", "gruneisen_parameter": 1.92, "slope_cm-1_per_GPa": 6.6, "kinetic_energy_and_motion": "O 93%; stretches Ru–O antisymmetrically"}, {"frequency_cm-1": 533, "symmetry": "Au", "allowed_in": "infrared", "gruneisen_parameter": 1.98, "slope_cm-1_per_GPa": 6.9, "kinetic_energy_and_motion": "O 91%; stretches Ru–O antisymmetrically"}, {"frequency_cm-1": 535, "symmetry": "Bu", "allowed_in": "infrared", "gruneisen_parameter": 2.0, "slope_cm-1_per_GPa": 7.0, "kinetic_energy_and_motion": "O 93%; stretches Ru–O antisymmetrically"}, {"frequency_cm-1": 538, "symmetry": "Bu", "allowed_in": "infrared", "gruneisen_parameter": 1.89, "slope_cm-1_per_GPa": 6.7, "kinetic_energy_and_motion": "O 93%; stretches Ru–O antisymmetrically"}, {"frequency_cm-1": 553, "symmetry": "Au", "allowed_in": "infrared", "gruneisen_parameter": 1.81, "slope_cm-1_per_GPa": 6.6, "kinetic_energy_and_motion": "O 84%, Ru 16%; stretches Ru–O antisymmetrically"}, {"frequency_cm-1": 571, "symmetry": "Bg", "allowed_in": "Raman", "gruneisen_parameter": 2.0, "slope_cm-1_per_GPa": 7.5, "kinetic_energy_and_motion": "O 100%; stretches Ru–O antisymmetrically"}, {"frequency_cm-1": 573, "symmetry": "Ag", "allowed_in": "Raman", "gruneisen_parameter": 2.01, "slope_cm-1_per_GPa": 7.5, "kinetic_energy_and_motion": "O 100%; stretches Ru–O antisymmetrically"}, {"frequency_cm-1": 579, "symmetry": "Ag", "allowed_in": "Raman", "gruneisen_parameter": 1.99, "slope_cm-1_per_GPa": 7.6, "kinetic_energy_and_motion": "O 100%; stretches Ru–O antisymmetrically"}, {"frequency_cm-1": 699, "symmetry": "Bg", "allowed_in": "Raman", "gruneisen_parameter": 1.41, "slope_cm-1_per_GPa": 6.5, "kinetic_energy_and_motion": "O 99%; stretches Ru–O antisymmetrically"}, {"frequency_cm-1": 739, "symmetry": "Bg", "allowed_in": "Raman", "gruneisen_parameter": 1.25, "slope_cm-1_per_GPa": 6.1, "kinetic_energy_and_motion": "O 100%; stretches Ru–O symmetrically"}, {"frequency_cm-1": 765, "symmetry": "Ag", "allowed_in": "Raman", "gruneisen_parameter": 1.24, "slope_cm-1_per_GPa": 6.2, "kinetic_energy_and_motion": "O 100%; stretches Ru–O symmetrically"}], "bulk_modulus_GPa": 152, "percent_change_of_axes_for_1_percent_of_volume": {"a": 0.31, "b": 0.35, "c": 0.32}}, "ground_state": {"method": "r²SCAN", "program": "our DFT code", "energy_above_hull_meV_per_atom": 0, "magnetic_order_without_4f_moments": "antiferromagnetic"}, "notes_on_the_results": {"notes": ["A separate calculation of its harmonic spectrum, by frozen waves, found no imaginary mode at its own wavevectors.", "The remaining notes are on the crystal's structure and ground state.", "Without a U, the gap in r²SCAN of a compound with moments on an open d shell can be several times too narrow.", "The ground state leaves out spin–orbit coupling, which is strong on Ru, and can change or remove the moments, and with them the order and any gap."]}, "run_times": {"this_property": ["Our DFT code, r²SCAN relaxation in a fixed cell, 7 runs (20 atoms, 150 k-points, spin-polarised): from 38 s (2 steps) to 70 s (4 steps) on 16 vCPUs (AMD EPYC), summing to 6.6 min.", "Our DFT code, r²SCAN finite-difference Γ-point phonons with their ground state, 3 runs (20 atoms, 90 k-points, spin-polarised): 24 to 66 min each on 16 vCPUs, summing to 2.1 h.", "Together these used 35 vCPU-hours."]}}